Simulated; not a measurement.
{"title": "HBr breaking the Si–Si back bond of (*Si)₂(*SiBr)SiBr, on Si(100)-(2×1), with one Br on each dimer atom", "sort": "cleavage of a back bond", "process": "chemical etching, by neutral molecules or atoms in a vacuum, with no ions, light or solvent", "equation": "(*Si)₂(*SiBr)SiBr + HBr(g) → (*Si)(*SiBr)SiBr₂ + *SiH", "notation": "A star marks an atom that is bound to the rest of the solid, a dot a dangling bond, and (g) one molecule or atom in the gas.", "surface": "Si(100)-(2×1), with one Br on each dimer atom.", "molecules": ["HBr, hydrogen bromide"], "series": [{"series": "A molecule breaks one of a surface atom's bonds (the proton's relay: none; the surface: Si(100)-(2×1), with one Br on each dimer atom; the site: 1; the bond: to *Si (a back bond); the atom's end groups: Br; the atom's bonds to the solid: 3)", "what_changes": "the etchant", "here": "HBr"}, {"series": "A molecule breaks one of a surface atom's bonds (the etchant: HBr; the proton's relay: none; the surface: Si(100)-(2×1), with one Br on each dimer atom; the site: 1; the atom's end groups: Br; the atom's bonds to the solid: 3; the kind of bond: one to the solid)", "what_changes": "the bond", "here": "to *Si (a back bond)"}, {"series": "A molecule breaks one of a surface atom's bonds (the etchant: HBr; the proton's relay: none; the atom's end groups: Br; the atom's bonds to the solid: 3; the kind of bond: one to the solid)", "what_changes": "the surface and its site, and where an atom has unlike bonds the one that breaks", "here": "Si(100)-(2×1), with one Br on each dimer atom; site 1; (*Si)₂(*SiBr)SiBr; bond to *Si (a back bond)"}, {"series": "A molecule breaks one of a surface atom's bonds (the etchant: HBr; the proton's relay: none; the surface: Si(100)-(2×1), with one Br on each dimer atom; the site: 1; the atom's end groups at first: Br; the kind of bond: one to the solid; the earlier steps' gas: HBr)", "what_changes": "the number of earlier steps on that atom, and where an atom has unlike bonds the one that breaks", "here": "0, (*Si)₂(*SiBr)SiBr, bond to *Si (a back bond)"}, {"series": "A molecule breaks one of a surface atom's bonds (the etchant: HBr; the proton's relay: none; the surface: Si(100)-(2×1), with one Br on each dimer atom; the site: 1; the atom's end groups at first: Br; the kind of bond: one to the solid; the earlier steps' gas: Br₂)", "what_changes": "the number of earlier steps on that atom, and where an atom has unlike bonds the one that breaks", "here": "0, (*Si)₂(*SiBr)SiBr, bond to *Si (a back bond)"}, {"series": "A molecule breaks one of a surface atom's bonds (the etchant: HX; the proton's relay: none; the surface: Si(100)-(2×1), with one X on each dimer atom; the site: 1; the bond: to *Si (a back bond); the atom's end groups: X; the atom's bonds to the solid: 3)", "what_changes": "the halogen X", "here": "Br"}], "method": {"slab": "The slab was cut from the bulk crystal, with 7 atomic layers and an H-capped back. The lowest 2 layers and their H are held. For this record DFT relaxed all but the 32 held atoms of the slab's 80 (Si₅₆H₁₆Br₈), in a periodic cell of 10.87 by 10.87 Å at 90° (1.18 nm²) that is 27.5 Å high.", "dft": "Plane-wave PAW DFT, with a cutoff of 510 eV (around which the plane waves fade out), a 2×2 mesh of k-points shifted from Γ by 0.5 and 0.5 of a step, Gaussian smearing of 0.01 eV and a dipole correction. Each gas is one molecule in a box, at the same cutoff. Structures were converged on r²SCAN+rVV10's own forces, to 0.03 eV/Å unless a doubt says otherwise, by our optimiser, in which a learned potential only chooses the next point. Each energy is then a single point with a search for lower electronic states, magnetic ones included. The values in HSE06-D3(BJ), rev-vdW-DF2, RPBE and ωB97M-V are such single points on r²SCAN+rVV10's structures, and not those methods' own minima or saddles. RPBE has no dispersion term, so can put a state that dispersion binds, as it does a large adsorbed molecule, far too high.", "search": "Paths were searched with the potential PET-MAD (PET-MAD-S 1.6, learned from r²SCAN without spin), with D3(BJ) added. From 2 choices of reacting atoms it relaxed 103 poses with the bonds half made, tried to climb from 11 of them to saddles, and drove the bonds from 10 other starts, and found 5 paths, repeats included. One of the lowest paths was then tried in DFT. Each saddle has a negative curvature in DFT, and was followed down on both sides. A lower path, or another reaction altogether, may exist. Any barrier between the gas and the path's start wasn't searched for in DFT. Beside those counts, a second search from 27 new starts, with another learned potential, offered DFT no further path. The lowest product was also sought by a second search, from new starts. ", "zero_point_terms": "They are harmonic, from the vibrations of 10 atoms at and around the reacting bonds, with all the others held.", "warnings": "The optimiser's points go through the program's interface for dynamics, which can warn of a trajectory's energy whenever the search jumps to an unrelated structure. A real change of electronic state at a given structure shows against its single point, and is then listed as a doubt."}, "known_errors": ["Where 17 saddles from the same search were set against experiments, mostly for small molecules on silicon and metals, r²SCAN+rVV10's energy from the gas was off by 0.38 eV on average (70% of their mean size), and too low in 16. Against seven measured activation energies of eliminations from silanes, halodisilanes and germanes in the gas, r²SCAN+rVV10 with zero-point terms was off by 0.18 eV on average (8%), and missed our mark on the changes between like reactions (0.28 eV off, or about 100% of their mean size). On those molecules ωB97M-V (7%) and CCSD(T) (5%) met our marks. The highest step of one atom's removal didn't predict the measured activation energies of eight whole etches of Si and SiO₂, and missed our mark. Three of those, all by halogens or their atoms, had a stage for which no path to a stable product was found, and the other five were off by 0.8 eV on average (about 80%).", "In a random 44 steps with a whole barrier, a harder search from another seed moved that by a mean 0.04 eV (3%), and lowered no highest saddle by over 0.05 eV, but in two it found only a barrier 0.3 or 0.5 eV (5 or 48%) higher. Of eight with a partial or stray path, it lowered one by 1.05 eV (75% of those barriers' mean). Of 11 with no barrier, it gave a saddle in one. ", "Energies are electronic ones, extrapolated to no smearing, with no zero-point, thermal or entropy terms and no spin–orbit coupling. They hold for this slab and coverage, and the slab's size wasn't varied for this case."], "doubts": ["Some of these results are doubtful; see the notes after them."], "reacting_bonds": {"mechanism_searched": "The reacting Si atom gains Br, and the Si atom from which it parts gains H.", "site_and_mechanism": "directly", "bonds_to_form": ["Si49–Br81", "Si41–H82"], "bonds_to_break": ["Br81–H82", "Si49–Si41"]}, "outcome": "Two saddles were found on the path. On the way other bonds change, and later change back (in intermediate 1, Si41–Br81 and Si49–H82 formed). Its highest saddle adds the acid across the bond the other way round, and the H and the halogen then change places. ", "values": [{"quantity": "barrier", "definition": "The energy of saddle 1 less that of the adsorbed complex. It's the path's largest rise from a minimum to a later saddle. The path itself starts 0.94 eV above the latter, and no barrier between those two was calculated.", "eV": {"r²SCAN+rVV10": 1.75, "HSE06-D3(BJ)": 1.72, "rev-vdW-DF2": 1.64, "RPBE": 2.35, "ωB97M-V": 1.93}, "agreement": "The slab's 4 methods with dispersion span 0.29 eV, or 17% of r²SCAN+rVV10's value.", "zero_point_term_to_add_eV": {"r²SCAN+rVV10": -0.03}}, {"quantity": "saddle's energy from the gas", "definition": "The energy of saddle 1 less that of the reactants apart. It's negative where the saddle lies below the gas's level.", "eV": {"r²SCAN+rVV10": 1.54, "HSE06-D3(BJ)": 1.5, "rev-vdW-DF2": 1.47, "RPBE": 2.43, "ωB97M-V": 1.73}, "agreement": "The slab's 4 methods with dispersion agree on the sign, and span 0.26 eV, or 17% of r²SCAN+rVV10's value. RPBE, without dispersion, has the same sign as r²SCAN+rVV10.", "zero_point_term_to_add_eV": {"r²SCAN+rVV10": -0.01}}, {"quantity": "reverse barrier", "definition": "The energy of saddle 1 less that of the path's end. It's the largest such rise on the way back from the path's end.", "eV": {"r²SCAN+rVV10": 1.0, "HSE06-D3(BJ)": 0.98, "rev-vdW-DF2": 0.91, "RPBE": 0.91, "ωB97M-V": 1.33}, "agreement": "The slab's 4 methods with dispersion span 0.42 eV, or 42% of r²SCAN+rVV10's value.", "zero_point_term_to_add_eV": {"r²SCAN+rVV10": -0.07}}, {"quantity": "largest rise", "definition": "Each method's own largest rise from one state to a later one, between the reactants and the products, among the states that it calculated. In r²SCAN+rVV10 it's from the adsorbed complex to saddle 1.", "eV": {"r²SCAN+rVV10": 1.75, "HSE06-D3(BJ)": 1.72, "rev-vdW-DF2": 1.64, "RPBE": 2.43, "ωB97M-V": 1.93}, "agreement": "The slab's 4 methods with dispersion span 0.29 eV, or 17% of r²SCAN+rVV10's value.", "zero_point_term_to_add_eV": {"r²SCAN+rVV10": -0.03}}, {"quantity": "adsorption energy", "definition": "The energy of the adsorbed complex less that of the reactants apart. It's negative where the gas binds, before it reacts. Only places near the reacting sites were searched.", "eV": {"r²SCAN+rVV10": -0.21, "HSE06-D3(BJ)": -0.22, "rev-vdW-DF2": -0.17, "RPBE": 0.09, "ωB97M-V": -0.2}, "agreement": "The slab's 4 methods with dispersion agree on the sign, and span 0.05 eV, or 24% of r²SCAN+rVV10's value. RPBE, without dispersion, has the opposite sign to r²SCAN+rVV10.", "zero_point_term_to_add_eV": {"r²SCAN+rVV10": 0.02}}, {"quantity": "reaction energy", "definition": "The energy of the path's end less that of the reactants apart. It's negative where the step releases energy. The product is the minimum in which this path ends, and may not be the lowest.", "eV": {"r²SCAN+rVV10": 0.54, "HSE06-D3(BJ)": 0.52, "rev-vdW-DF2": 0.56, "RPBE": 1.52, "ωB97M-V": 0.4}, "agreement": "The slab's 4 methods with dispersion agree on the sign, and span 0.16 eV, or 30% of r²SCAN+rVV10's value. RPBE, without dispersion, has the same sign as r²SCAN+rVV10.", "zero_point_term_to_add_eV": {"r²SCAN+rVV10": 0.06}}], "rate_constants": {"about": "log₁₀ of rates in s⁻¹ over one saddle at one site, by harmonic transition-state theory. Each takes its method's energies, and r²SCAN+rVV10's quantum vibrations of the atoms that the zero-point terms cover, with those under 50 cm⁻¹ raised to that. The spread is that of the methods with dispersion. It isn't the whole error, since tunnelling, other paths, anharmonic motion and the other atoms' entropy are left out. None is given where a barrier is too low for the theory, or from a molecule that the method binds by under 3kT. They haven't been checked against measurements, and aren't rates of growth or etching.", "tables": [{"of": "From the gas over saddle 1. It's for a free site and an ideal gas at 1 Torr, and holds while adsorbed molecules mostly desorb again. None is given where they would mostly fill the site.", "rates": [{"celsius": 25, "log10_per_second": {"r²SCAN+rVV10": -23.7, "HSE06-D3(BJ)": -23.1, "rev-vdW-DF2": -22.6, "RPBE": -38.8, "ωB97M-V": -26.9}, "spread_in_decades": 4.3}, {"celsius": 250, "log10_per_second": {"r²SCAN+rVV10": -12.6, "HSE06-D3(BJ)": -12.2, "rev-vdW-DF2": -11.9, "RPBE": -21.2, "ωB97M-V": -14.3}, "spread_in_decades": 2.4}, {"celsius": 600, "log10_per_second": {"r²SCAN+rVV10": -6.5, "HSE06-D3(BJ)": -6.3, "rev-vdW-DF2": -6.1, "RPBE": -11.7, "ωB97M-V": -7.6}, "spread_in_decades": 1.5}]}, {"of": "From the adsorbed complex over saddle 1. The molecule can desorb instead, so this doesn't rank gases by how readily they react.", "rates": [{"celsius": 25, "log10_per_second": {"r²SCAN+rVV10": -17.6, "HSE06-D3(BJ)": -17.2, "rev-vdW-DF2": -15.8, "RPBE": null, "ωB97M-V": -20.7}, "spread_in_decades": 4.9}, {"celsius": 250, "log10_per_second": {"r²SCAN+rVV10": -5.3, "HSE06-D3(BJ)": -5.1, "rev-vdW-DF2": -4.3, "RPBE": null, "ωB97M-V": -7.1}, "spread_in_decades": 2.8}]}, {"of": "Backwards from the path's end over saddle 1.", "rates": [{"celsius": 25, "log10_per_second": {"r²SCAN+rVV10": -3.1, "HSE06-D3(BJ)": -2.8, "rev-vdW-DF2": -1.6, "RPBE": -1.6, "ωB97M-V": -8.6}, "spread_in_decades": 7.0}, {"celsius": 250, "log10_per_second": {"r²SCAN+rVV10": 3.8, "HSE06-D3(BJ)": 4.0, "rev-vdW-DF2": 4.6, "RPBE": 4.6, "ωB97M-V": 0.6}, "spread_in_decades": 4.0}, {"celsius": 600, "log10_per_second": {"r²SCAN+rVV10": 7.5, "HSE06-D3(BJ)": 7.6, "rev-vdW-DF2": 8.0, "RPBE": 8.0, "ωB97M-V": 5.6}, "spread_in_decades": 2.4}]}]}, "notes": ["A separate search over sites and conformers found no product of this equation alone that lies more than 0.05 eV below this path's."], "states": {"about": "All of these are r²SCAN+rVV10's, unless a key names another method. An atom's number is its place in the cell, and a bonded neighbour is any atom within about 1.3 times the sum of the covalent radii, which at a saddle can be a mere contact. Energies count from the surface before the step, with any arriving gas far away. An imaginary wavenumber is from DFT's curvature along a direction that the optimiser's model gave, so its size is a lower limit. Stiff vibrations are the harmonic ones above 1300 cm⁻¹, of the atoms around the reacting bonds alone. Bader's charges are left out where their basins were doubtful, and on a slab with covalent bonds between like atoms, where their signs can mislead. Löwdin's are on another scale, and are too positive by the electrons that their orbitals miss, as their mean shows. A slab's gap and edges are those of the whole thin slab at its k-points, surface states and underside included, so they aren't the material's own. Those points omit Γ, so they can overstate even the slab's gap, and serve only to compare states. Where a molecule has no bound empty level, its LUMO is a state of its box. The dipole is the whole cell's, and is positive where its positive end is on top.", "in_order": [{"state": "the surface before the step", "is": "a minimum", "lengths_Å": {"Si49–Si41": 2.35}, "bonded_neighbours_Å": {"Si41": "Si49 2.35, Si37 2.35, Si50 2.35, Si34 2.37", "Si49": "Br73 2.22, Si48 2.35, Si41 2.35, Si52 2.42"}, "loewdin_charges_e": {"Si41": 0.0, "Si49": 0.29, "mean of all atoms": 0.04}, "gap_eV": {"r²SCAN+rVV10": 1.48, "HSE06-D3(BJ)": 1.93}, "band_edges_from_the_vacuum_eV": {"r²SCAN+rVV10": {"highest_filled": -5.95, "lowest_empty": -4.47}, "HSE06-D3(BJ)": {"highest_filled": -6.26, "lowest_empty": -4.34}}, "dipole_e_Å": -0.51}, {"state": "the arriving gas", "is": "a molecule of HBr", "lengths_Å": {"Br81–H82": 1.42}, "stiff_vibrations_per_cm": [2637], "bonded_neighbours_Å": {"Br81": "H82 1.42", "H82": "Br81 1.42"}, "loewdin_charges_e": {"Br81": -0.14, "H82": 0.22, "mean of all atoms": 0.04}, "homo_lumo_gap_eV": {"r²SCAN+rVV10": 6.8, "HSE06-D3(BJ)": 7.31}}, {"state": "the adsorbed complex", "is": "a minimum off the path, the lowest that was found with the gas whole, which may lie at another site", "energy_eV": -0.21, "lengths_Å": {"Br81–H82": 1.42, "H82–Br80": 2.94, "H82–Br73": 2.99}, "stiff_vibrations_per_cm": [2574], "bonded_neighbours_Å": {"Br73": "Si49 2.22", "Br80": "Si56 2.23", "Br81": "H82 1.42", "H82": "Br81 1.42"}, "loewdin_charges_e": {"Br73": -0.14, "Br80": -0.14, "Br81": -0.13, "H82": 0.19, "mean of all atoms": 0.04}, "gap_eV": {"r²SCAN+rVV10": 1.48, "HSE06-D3(BJ)": 1.93}, "dipole_e_Å": -0.64}, {"state": "the path's start", "is": "a minimum", "energy_eV": 0.74, "lengths_Å": {"Si49–Br81": 3.88, "Si41–H82": 3.31, "Br81–H82": 1.46, "Si49–Si41": 2.37}}, {"state": "saddle 1", "is": "a saddle", "energy_eV": 1.54, "lengths_Å": {"Si49–Br81": 3.58, "Si41–H82": 1.67, "Br81–H82": 2.01, "Si49–Si41": 2.69}, "angles_deg": {"H82–Br81–Si49": 16, "Si41–Si49–Br81": 56, "Br81–H82–Si41": 111, "Si49–Si41–H82": 39}, "imaginary_wavenumber_per_cm": 436, "stiff_vibrations_per_cm": [1448], "bonded_neighbours_Å": {"Si41": "H82 1.67, Si50 2.37, Si37 2.37, Si34 2.39, Si49 2.69", "Si49": "H82 1.75, Br73 2.21, Si48 2.35, Si52 2.40, Si41 2.69", "Br81": "Si46 2.78", "H82": "Si41 1.67, Si49 1.75"}, "loewdin_charges_e": {"Si41": 0.2, "Si49": 0.38, "Br81": -0.31, "H82": 0.04, "mean of all atoms": 0.04}, "gap_eV": {"r²SCAN+rVV10": 1.51, "HSE06-D3(BJ)": 1.95}, "dipole_e_Å": -0.51, "other_bonds_since_the_reactants": "Si46–Br81 formed"}, {"state": "intermediate 1", "is": "a minimum", "energy_eV": 0.99, "lengths_Å": {"Si49–Br81": 3.02, "Si41–H82": 2.16, "Br81–H82": 2.59, "Si49–Si41": 3.27}, "other_bonds_since_the_reactants": "Si41–Br81 and Si49–H82 formed"}, {"state": "saddle 2", "is": "a saddle", "energy_eV": 1.21, "lengths_Å": {"Si49–Br81": 2.65, "Si41–H82": 1.64, "Br81–H82": 2.63, "Si49–Si41": 3.04}, "angles_deg": {"H82–Br81–Si49": 35, "Si41–Si49–Br81": 53, "Br81–H82–Si41": 69, "Si49–Si41–H82": 20}, "imaginary_wavenumber_per_cm": 165, "stiff_vibrations_per_cm": [1718], "bonded_neighbours_Å": {"Si41": "H82 1.64, Si50 2.35, Si34 2.36, Si37 2.40, Br81 2.56", "Si49": "H82 1.61, Br73 2.23, Br81 2.65, Si48 2.37, Si52 2.41", "Br81": "Si41 2.56, Si49 2.65", "H82": "Si49 1.61, Si41 1.64"}, "loewdin_charges_e": {"Si41": 0.28, "Si49": 0.5, "Br81": -0.21, "H82": -0.12, "mean of all atoms": 0.04}, "gap_eV": {"r²SCAN+rVV10": 1.38, "HSE06-D3(BJ)": 1.81}, "dipole_e_Å": -0.49}, {"state": "the path's end", "is": "a minimum", "energy_eV": 0.54, "lengths_Å": {"Si49–Br81": 2.22, "Si41–H82": 1.49, "Br81–H82": 2.72, "Si49–Si41": 3.55}, "stiff_vibrations_per_cm": [2103], "bonded_neighbours_Å": {"Si41": "H82 1.49, Si34 2.33, Si37 2.33, Si50 2.36", "Si49": "Br81 2.22, Br73 2.24, Si52 2.41, Si48 2.44", "Br81": "Si49 2.22", "H82": "Si41 1.49"}, "loewdin_charges_e": {"Si41": 0.15, "Si49": 0.48, "Br81": -0.13, "H82": -0.1, "mean of all atoms": 0.04}, "gap_eV": {"r²SCAN+rVV10": 1.57, "HSE06-D3(BJ)": 2.02}, "dipole_e_Å": -0.52}]}, "structures": {"about": "Positions in Å of the reacting groups and the atoms that hold them, with the vacuum along +z. The minima and saddles are r²SCAN+rVV10's. The slab is periodic in its plane, so two bonded atoms may be printed a cell apart.", "the path's start": "Si34 2.72 8.16 12.57; Si37 5.41 5.47 12.27; Si41 4.16 6.74 13.86; Si46 1.29 9.58 13.86; Si48 1.42 4.02 13.69; Si49 3.26 4.82 14.91; Si50 6.06 7.60 14.99; Si52 5.00 3.17 14.88; Br73 2.74 4.90 17.12; Br81 2.77 8.34 16.48; H82 2.61 6.92 16.77", "saddle 1": "Si34 2.70 8.19 12.50; Si37 5.42 5.40 12.26; Si41 4.24 6.84 13.73; Si46 1.34 9.53 13.93; Si48 1.41 4.01 13.69; Si49 3.21 4.72 15.02; Si50 6.07 7.65 14.99; Si52 5.04 3.16 14.90; Br73 2.75 4.89 17.18; Br81 2.64 8.12 15.95; H82 3.19 6.46 14.97", "saddle 2": "Si34 2.69 8.21 12.42; Si37 5.41 5.48 12.25; Si41 4.15 6.90 13.73; Si46 1.25 9.56 13.73; Si48 1.44 3.96 13.81; Si49 3.15 4.53 15.36; Si50 5.99 7.67 14.96; Si52 4.99 3.02 14.99; Br73 2.89 4.36 17.57; Br81 2.37 7.05 15.57; H82 4.13 5.44 14.47", "the path's end": "Si34 2.71 8.22 12.39; Si37 5.46 5.46 12.19; Si41 4.17 6.84 13.57; Si46 1.27 9.57 13.68; Si48 1.44 3.93 13.90; Si49 3.04 4.26 15.72; Si50 5.91 7.68 14.91; Si52 5.02 3.10 14.99; Br73 2.64 2.93 17.48; Br81 3.06 6.20 16.80; H82 3.26 5.79 14.12"}, "notes_on_the_results": {"doubts": ["The path's start lies 0.94 eV above the adsorbed complex. No path up to it was converged, so a higher saddle may lie there."]}, "run_times": ["search for the step's paths with the learned potential PET-MAD and D3(BJ) (82 atoms): 1,964 s on 16 vCPUs (AMD EPYC).", "starts for a second search with the learned potential PET-MAD and D3(BJ) (82 atoms): 310 s on 8 vCPUs (AMD EPYC).", "searches for saddles and their ends with a learned potential, and not DFT (82 atoms): 116 s on one shared H100.", "r²SCAN+rVV10 relaxation, with the learned potential PET-MAD choosing the steps, 6 runs (80 to 82 atoms): 24 to 124 s each on 16 vCPUs (AMD EPYC, AMD EPYC 9755, Intel Xeon).", "r²SCAN+rVV10 single point, with a search for lower electronic states, 17 runs (80 to 82 atoms): 47 to 159 s each on 16 vCPUs (AMD EPYC, AMD EPYC 9755, Intel Xeon, Intel Xeon Platinum 8259CL).", "r²SCAN+rVV10 relaxation of a molecule in the DFT code, with the learned potential PET-MAD choosing the steps (2 atoms): 11 s on 8 vCPUs (AMD EPYC).", "r²SCAN+rVV10 single point of a molecule in the DFT code, with a search for lower electronic states (2 atoms): 13 s on 8 vCPUs (AMD EPYC).", "r²SCAN+rVV10 search for saddles and their ends in the DFT code, with the learned potential PET-MAD choosing the steps (82 atoms): 1,274 s on 16 vCPUs (Intel Xeon).", "search for the lowest product with the learned potential PET-MAD and D3(BJ) (82 atoms): 279 s on 16 vCPUs (AMD EPYC).", "first guesses at the step's saddles with the learned potential PET-MAD and D3(BJ) (82 atoms): 270 s on 16 vCPUs (AMD EPYC).", "relaxations with a learned potential, and not DFT (82 atoms): 46 s on one shared H100.", "checks of the proposed structures with the learned potential PET-MAD and D3(BJ) (82 atoms): 15 s on 8 vCPUs (AMD EPYC).", "rev-vdW-DF2 single point, with a search for lower electronic states, 2 runs (80 to 82 atoms): 37 to 145 s each on 16 vCPUs (AMD EPYC, Intel Xeon).", "RPBE single point, with a search for lower electronic states, 2 runs (80 to 82 atoms): 33 to 57 s each on 16 vCPUs (AMD EPYC).", "HSE06-D3(BJ) single point, with a search for lower electronic states, 2 runs (80 to 82 atoms): 13 s each on one H200.", "ωB97M-V single point, with a search for lower electronic states, 2 runs (80 to 82 atoms): 31 to 33 s each on one H200.", "rev-vdW-DF2 single point of a molecule in the DFT code, with a search for lower electronic states (2 atoms): 11 s on 8 vCPUs (AMD EPYC).", "RPBE single point of a molecule in the DFT code, with a search for lower electronic states (2 atoms): 6 s on 8 vCPUs (AMD EPYC).", "HSE06-D3(BJ) single point of a molecule in the DFT code, with a search for lower electronic states (2 atoms): 15 s on 8 vCPUs (AMD EPYC).", "ωB97M-V single point of a molecule in the DFT code, with a search for lower electronic states (2 atoms): 37 s on 8 vCPUs (AMD EPYC).", "rev-vdW-DF2 single points on 4 structures in the DFT code, with a search for lower electronic states, 2 runs (82 atoms): 210 to 308 s each on 16 vCPUs (AMD EPYC, AMD EPYC 9755).", "RPBE single points on 4 structures in the DFT code, with a search for lower electronic states, 2 runs (82 atoms): 188 to 220 s each on 16 vCPUs (AMD EPYC 9755, Intel Xeon).", "HSE06-D3(BJ) single points on 4 structures in the DFT code, with a search for lower electronic states (82 atoms): 51 s on one H200.", "ωB97M-V single points on 4 structures in the DFT code, with a search for lower electronic states (82 atoms): 122 s on one H200.", "r²SCAN+rVV10 force constants by finite differences in the DFT code, 10 runs (80 to 82 atoms): 250 to 810 s each on 16 vCPUs (AMD EPYC, AMD EPYC 9755, Intel Xeon, Intel Xeon 6975P-C).", "r²SCAN+rVV10 force constants by finite differences in the DFT code (2 atoms): 19 s on 8 vCPUs (AMD EPYC).", "r²SCAN+rVV10 search for a saddle and its ends in the DFT code, with the learned potential PET-MAD choosing the steps, 2 runs (82 atoms): 431 to 578 s each on 16 vCPUs (AMD EPYC 9755).", "HSE06-D3(BJ) single points on 4 structures in the DFT code, with a search for lower electronic states (82 atoms): 57 s on one H100.", "ωB97M-V single points on 4 structures in the DFT code, with a search for lower electronic states (82 atoms): 135 s on one H100."]}